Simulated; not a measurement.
{"material": "ZrO2 with Ga on 12.5% of the cation sites and F on 6.25% of the anion sites, stress-free", "wanted": "its permittivity, stiffness and piezoelectric constants", "series": ["Fluorite oxides with 4 Ga on cation sites and 4 F on anion sites, in a cell of 32 formula units, stress-free: the host changes", "ZrO2 with 4 X on cation sites and 4 F on anion sites, in a cell of 32 formula units, stress-free: the element X changes", "ZrO2 with n Ga on cation sites and n F on anion sites, in a cell of 32 formula units, stress-free: the number n changes"], "method": "Plane-wave PAW DFT in our DFT code, at 0 K, in a neutral periodic cell of 32 formula units, Zr28Ga4O60F4, with a smooth cutoff centred at 570 eV (510 in HSE06). Structures were searched with the learned potential PET-MAD, and relaxed on the forces of r²SCAN+rVV10. The cations are in one fixed quasi-random arrangement. Vacancies and guest anions are on the lowest sites that a search of each stress-free phase found. The search for the tetragonal phase leans against forms in which Hf and Zr lose their eighth bond, so such a form can lie lower. The cell's edges are relaxed and its angles held, but for the monoclinic one. Values in r²SCAN, PBEsol, LDA and HSE06 are each relaxed again in that functional, on its own lattice. Gaps are between the last filled and the first empty level on four k-points that include Γ, after a search for lower electronic states. Optical permittivities and Born charges are by perturbation theory, on k-points that our DFT code refines. The ions' harmonic response, the stiffness and the Berry phases are by finite differences on the k-point (¼, ¼, ¼), and in HSE06 on those four points.", "definitions": "Permittivities are relative and at fixed strain, stiffnesses are at fixed field, and piezoelectric constants are the proper ones. All are those of one domain, with no part from moving walls, hopping defects or a change of phase. Axes 1, 2 and 3 are x, y and z, which lie along or near each cell's a, b and c. In the polar phase a is the long axis, and c points along the polarisation as counted from the fluorite structure. The tetragonal phase has a cell like the fluorite's, and its fourfold axis is that of its largest shift, which is usually a. d33f is along c, with the plane across it clamped. A mean is a third of the trace. The effective polar frequency is that at which one vibration with all the Born charges' strength would give the ions' part of the permittivity. The shifts are means along axis 3, for a field or a strain along it, and linearity is tested only there. Coordinations are Hoppe's effective ones.", "known_errors": ["Mean errors of r²SCAN+rVV10 against measurements at room temperature, with marks that were set beforehand: monoclinic and polar fluorites' static permittivity, 17% on 4 values (mark 25%); bulk yttria-stabilised zirconia's static permittivity, 21% on 4 values (mark 20%) and 44% on 1 change with doping, which misses; doped tetragonal and cubic films' static permittivity, 41% on 6 values (mark 25%), which misses; yttria-stabilised zirconia's optical permittivity, 9% on 1 value (mark 10%).", "For HfO2 and its alloys alone, the sizes were off by these amounts: static permittivity −31 to +145% (8 values).", "For ZrO2 and its alloys alone, the sizes were off by these amounts: static permittivity −11 to +27% (6 values); optical permittivity +9% (1 value).", "Laboratories differ by up to about half on these permittivities. Stiffnesses, piezoelectric constants, strained films and uncompensated vacancies weren't checked against measurements.", "Against denser k-meshes, in one or two doped cells, the semilocal permittivities, stiffnesses and e33 moved by 0.2% at most, and the shears' e by under 2%, but the one k-point splits tetragonal HfO2's two equal principal values by up to 6%.", "In 16 polar cells VASP, along our DFT code's patterns of shifts, differed on average by 2.9% in the ions' part of ε33, 3.7% in e33 and 0.6% in C33.", "In 3 doped hafnias, the standard deviation between two or three quasi-random arrangements was 0 to 2% in the monoclinic phase's mean static permittivity, 1 to 5% in the polar one's, 18 to 39% in the tetragonal one's and 7 to 43% in e33.", "In 5 doped zirconias, the standard deviation between two or three quasi-random arrangements was 0 to 1% in the monoclinic phase's mean static permittivity, 1 to 10% in the polar one's, 2 to 7% in the tetragonal one's and 3 to 32% in e33."], "doubts": ["Some of these results are doubtful; see the notes after them."], "phases": {"polar orthorhombic (Pca2₁)": {"mean_static_permittivity": {"r²SCAN+rVV10": 29.0, "r²SCAN": 30.2, "PBEsol": 30.3, "LDA": 30.0, "HSE06": 31.8}, "static_permittivity_11_22_33": {"r²SCAN+rVV10": [20.5, 26.2, 40.1], "r²SCAN": [21.3, 27.6, 41.8], "PBEsol": [21.9, 27.7, 41.3], "LDA": [20.6, 26.1, 43.3], "HSE06": [23.2, 27.3, 44.7]}, "mean_optical_permittivity": {"r²SCAN+rVV10": 4.79, "r²SCAN": 4.77, "PBEsol": 5.23, "LDA": 5.22, "HSE06": 4.45}, "e33_C_per_m2": {"r²SCAN+rVV10": -1.55, "r²SCAN": -1.39, "PBEsol": -1.41, "LDA": -1.76, "HSE06": -0.89}, "e31_C_per_m2": {"r²SCAN+rVV10": -2.12, "r²SCAN": -2.21, "PBEsol": -2.06, "LDA": -1.72, "HSE06": -1.44}, "e32_C_per_m2": {"r²SCAN+rVV10": -2.3, "r²SCAN": -2.02, "PBEsol": -2.27, "LDA": -2.7, "HSE06": -1.04}, "e15_C_per_m2": {"r²SCAN+rVV10": -0.17, "r²SCAN": -0.18, "PBEsol": -0.14, "LDA": -0.08, "HSE06": 0.29}, "e24_C_per_m2": {"r²SCAN+rVV10": 0.85, "r²SCAN": 0.83, "PBEsol": 0.89, "LDA": 0.97, "HSE06": 0.83}, "d33_pm_per_V": {"r²SCAN+rVV10": -1.3, "r²SCAN": -1.1, "PBEsol": -0.9, "LDA": -1.8, "HSE06": 2.3}, "d31_pm_per_V": {"r²SCAN+rVV10": -4.9, "r²SCAN": -6.2, "PBEsol": -5.0, "LDA": -2.1, "HSE06": 11.8}, "d32_pm_per_V": {"r²SCAN+rVV10": -4.6, "r²SCAN": -3.5, "PBEsol": -5.1, "LDA": -6.9, "HSE06": 3.6}, "d15_pm_per_V": {"r²SCAN+rVV10": -3.5, "r²SCAN": -4.8, "PBEsol": -3.2, "LDA": -1.6, "HSE06": 57.9}, "d24_pm_per_V": {"r²SCAN+rVV10": 11.4, "r²SCAN": 11.3, "PBEsol": 12.7, "LDA": 13.3, "HSE06": 20.0}, "d33f_pm_per_V": {"r²SCAN+rVV10": -4.12, "r²SCAN": -3.64, "PBEsol": -3.91, "LDA": -4.84, "HSE06": 0.32}, "C11_C22_C33_GPa": {"r²SCAN+rVV10": [296, 355, 370], "r²SCAN": [269, 353, 363], "PBEsol": [287, 340, 353], "LDA": [328, 356, 373], "HSE06": [233, 348, 360]}, "C23_C13_C12_GPa": {"r²SCAN+rVV10": [128, 88, 112], "r²SCAN": [126, 77, 103], "PBEsol": [123, 89, 109], "LDA": [130, 106, 128], "HSE06": [118, 57, 81]}, "C44_C55_C66_GPa": {"r²SCAN+rVV10": [75, 47, 87], "r²SCAN": [73, 37, 79], "PBEsol": [70, 43, 84], "LDA": [73, 48, 93], "HSE06": [73, 19, 62]}, "Hill_bulk_and_shear_moduli_GPa": {"r²SCAN+rVV10": [185, 83], "r²SCAN": [175, 77], "PBEsol": [179, 78], "LDA": [198, 84], "HSE06": [139, 55]}, "gap_eV": {"r²SCAN+rVV10": 4.43, "r²SCAN": 4.47, "PBEsol": 3.87, "LDA": 3.85, "HSE06": 5.67}, "lattice_constants_A": {"r²SCAN+rVV10": [5.297, 5.031, 5.079], "r²SCAN": [5.32, 5.042, 5.093], "PBEsol": [5.283, 5.024, 5.071], "LDA": [5.229, 4.988, 5.03], "HSE06": [5.312, 5.028, 5.081]}, "what_explains_them_in_r²SCAN+rVV10": {"volume_per_cation_site_A3": 33.83, "density_g_per_cm3": 5.934, "by_element": {"Ga": {"coordination": 5.0, "bond_A": 1.972, "bader_charge_e": 2.02, "mean_born_charge_e": 3.51, "shift_against_O_pm_per_MV_per_cm": 1.73, "shift_against_O_pm_per_percent_of_strain": -0.37}, "Zr": {"coordination": 6.4, "bond_A": 2.131, "bader_charge_e": 2.69, "mean_born_charge_e": 5.3, "shift_against_O_pm_per_MV_per_cm": 1.49, "shift_against_O_pm_per_percent_of_strain": -1.17}, "O": {"coordination": 3.2, "bond_A": 2.108, "bader_charge_e": -1.34, "mean_born_charge_e": -2.6}, "F": {"coordination": 2.5, "bond_A": 2.203, "bader_charge_e": -0.8, "mean_born_charge_e": -1.56, "shift_against_O_pm_per_MV_per_cm": -2.35, "shift_against_O_pm_per_percent_of_strain": 0.14}}, "largest_shear_stress_that_the_held_shape_leaves_GPa": 1.4, "anions'_mean_polar_shift_A": 0.214, "vacancies'_and_guest_anions'_sites": [{"what": "F", "bonded_sites": ["Ga", "Zr", "Zr"], "nearest_dopant_A": 2.1}, {"what": "F", "bonded_sites": ["Ga", "Zr", "Zr"], "nearest_dopant_A": 2.1}, {"what": "F", "bonded_sites": ["Ga", "Zr", "Zr"], "nearest_dopant_A": 2.2}, {"what": "F", "bonded_sites": ["Ga", "Zr", "Zr"], "nearest_dopant_A": 2.2}], "effective_polar_frequency_per_cm": 266, "ions'_part_of_the_permittivity_33": {"linear": 35.3, "between fields of ±1 MV/cm": 35.5}, "with_the_ions_clamped": {"e33_C_per_m2": 0.5, "C33_GPa": 427}, "ions'_part_of_e33_C_per_m2": {"linear": -2.05, "between strains of ±0.5%": -2.05}}}, "tetragonal (P4₂/nmc)": {"mean_static_permittivity": {"r²SCAN+rVV10": 33.2, "r²SCAN": 33.3, "PBEsol": 34.1, "LDA": 33.6, "HSE06": 31.7}, "static_permittivity's_principal_values": {"r²SCAN+rVV10": [18.4, 40.1, 41.3], "r²SCAN": [18.3, 40.3, 41.4], "PBEsol": [19.6, 40.6, 42.0], "LDA": [19.7, 39.5, 41.7], "HSE06": [18.1, 36.8, 40.2]}, "mean_optical_permittivity": {"r²SCAN+rVV10": 4.81, "r²SCAN": 4.78, "PBEsol": 5.24, "LDA": 5.24, "HSE06": 4.46}, "Hill_bulk_and_shear_moduli_GPa": {"r²SCAN+rVV10": [186, 49]}, "gap_eV": {"r²SCAN+rVV10": 4.56, "r²SCAN": 4.59, "PBEsol": 4.01, "LDA": 4.0, "HSE06": 5.77}, "lattice_constants_A": {"r²SCAN+rVV10": [5.246, 5.061, 5.066], "r²SCAN": [5.27, 5.073, 5.077], "PBEsol": [5.229, 5.054, 5.059], "LDA": [5.165, 5.014, 5.02], "HSE06": [5.257, 5.061, 5.063]}, "share_of_Hf_and_Zr_with_eight_bonds_of_those_that_vacancies_allow": {"r²SCAN+rVV10": 0.68, "r²SCAN": 0.64, "PBEsol": 0.64, "LDA": 0.71, "HSE06": 0.61}, "what_explains_them_in_r²SCAN+rVV10": {"volume_per_cation_site_A3": 33.63, "density_g_per_cm3": 5.971, "by_element": {"Ga": {"coordination": 4.3, "bond_A": 1.904, "bader_charge_e": 2.01, "mean_born_charge_e": 3.35, "shift_against_O_pm_per_MV_per_cm": 1.06}, "Zr": {"coordination": 6.4, "bond_A": 2.136, "bader_charge_e": 2.69, "mean_born_charge_e": 5.3, "shift_against_O_pm_per_MV_per_cm": 1.64}, "O": {"coordination": 3.1, "bond_A": 2.101, "bader_charge_e": -1.34, "mean_born_charge_e": -2.59}, "F": {"coordination": 2.3, "bond_A": 2.144, "bader_charge_e": -0.81, "mean_born_charge_e": -1.57, "shift_against_O_pm_per_MV_per_cm": 0.16}}, "largest_shear_stress_that_the_held_shape_leaves_GPa": 0.7, "anions'_mean_tetragonal_shift_along_a_b_c_A": [0.34, 0.0, 0.04], "vacancies'_and_guest_anions'_sites": [{"what": "F", "bonded_sites": ["Ga", "Zr", "Zr", "Zr"], "nearest_dopant_A": 2.1}, {"what": "F", "bonded_sites": ["Ga", "Ga", "Zr", "Zr"], "nearest_dopant_A": 2.1}, {"what": "F", "bonded_sites": ["Zr", "Zr", "Zr", "Zr"], "nearest_dopant_A": 4.1}, {"what": "F", "bonded_sites": ["Zr", "Zr", "Zr", "Zr"], "nearest_dopant_A": 4.1}], "effective_polar_frequency_per_cm": 245, "ions'_part_of_the_permittivity_33": {"linear": 36.0, "between fields of ±1 MV/cm": 36.4}}}, "monoclinic (P2₁/c)": {"mean_static_permittivity": {"r²SCAN+rVV10": 18.7, "r²SCAN": 19.2, "PBEsol": 19.8, "LDA": 18.7, "HSE06": 18.4}, "static_permittivity's_principal_values": {"r²SCAN+rVV10": [16.4, 19.3, 20.4], "r²SCAN": [17.0, 19.9, 20.7], "PBEsol": [17.5, 20.5, 21.2], "LDA": [16.6, 19.3, 20.1], "HSE06": [16.4, 19.1, 19.7]}, "mean_optical_permittivity": {"r²SCAN+rVV10": 4.65, "r²SCAN": 4.63, "PBEsol": 5.05, "LDA": 5.04, "HSE06": 4.32}, "Hill_bulk_and_shear_moduli_GPa": {"r²SCAN+rVV10": [197, 81]}, "gap_eV": {"r²SCAN+rVV10": 4.24, "r²SCAN": 4.24, "PBEsol": 3.63, "LDA": 3.63, "HSE06": 5.42}, "lattice_constants_A": {"r²SCAN+rVV10": [5.353, 5.121, 5.139], "r²SCAN": [5.366, 5.134, 5.153], "PBEsol": [5.335, 5.115, 5.147], "LDA": [5.289, 5.076, 5.108], "HSE06": [5.343, 5.137, 5.15]}, "what_explains_them_in_r²SCAN+rVV10": {"angles_deg": [90.0, 90.0, 98.8], "volume_per_cation_site_A3": 34.8, "density_g_per_cm3": 5.77, "by_element": {"Ga": {"coordination": 5.1, "bond_A": 1.974, "bader_charge_e": 2.02, "mean_born_charge_e": 3.54, "shift_against_O_pm_per_MV_per_cm": 0.74}, "Zr": {"coordination": 6.5, "bond_A": 2.13, "bader_charge_e": 2.69, "mean_born_charge_e": 5.21, "shift_against_O_pm_per_MV_per_cm": 0.56}, "O": {"coordination": 3.3, "bond_A": 2.111, "bader_charge_e": -1.34, "mean_born_charge_e": -2.56}, "F": {"coordination": 2.5, "bond_A": 2.168, "bader_charge_e": -0.79, "mean_born_charge_e": -1.54, "shift_against_O_pm_per_MV_per_cm": -0.27}}, "largest_shear_stress_that_the_held_shape_leaves_GPa": 0.8, "vacancies'_and_guest_anions'_sites": [{"what": "F", "bonded_sites": ["Ga", "Zr", "Zr"], "nearest_dopant_A": 2.0}, {"what": "F", "bonded_sites": ["Ga", "Zr", "Zr"], "nearest_dopant_A": 2.1}, {"what": "F", "bonded_sites": ["Ga", "Zr", "Zr"], "nearest_dopant_A": 2.0}, {"what": "F", "bonded_sites": ["Ga", "Zr", "Zr"], "nearest_dopant_A": 2.1}], "effective_polar_frequency_per_cm": 342, "ions'_part_of_the_permittivity_33": {"linear": 14.6, "between fields of ±1 MV/cm": 14.6}}}}, "changes": {"from": "ZrO2, stress-free", "the polar phase's mean static permittivity": {"r²SCAN+rVV10": 4.0, "r²SCAN": 4.4, "PBEsol": 3.9, "LDA": 5.5, "HSE06": 7.0, "methods_agree_on_the_sign": "yes"}, "the polar phase's e33, in C/m²": {"r²SCAN+rVV10": 0.11, "r²SCAN": 0.09, "PBEsol": 0.15, "LDA": 0.02, "HSE06": 0.52, "methods_agree_on_the_sign": "yes"}, "the polar phase's d33 with its plane clamped, in pm/V": {"r²SCAN+rVV10": 0.31, "r²SCAN": 0.26, "PBEsol": 0.38, "LDA": -0.08, "HSE06": 3.88, "methods_agree_on_the_sign": "no"}, "the tetragonal phase's mean static permittivity": {"r²SCAN+rVV10": -15.5, "r²SCAN": -23.5, "PBEsol": -17.4, "LDA": -6.6, "HSE06": -20.6, "methods_agree_on_the_sign": "yes"}, "the monoclinic phase's mean static permittivity": {"r²SCAN+rVV10": -1.1, "r²SCAN": -0.9, "PBEsol": -0.8, "LDA": -0.8, "HSE06": -0.8, "methods_agree_on_the_sign": "yes"}}, "r²SCAN+rVV10_structure_of_the_polar_phase": {"cell_A": [[10.594, 0.0, 0.0], [0.0, 10.061, 0.0], [0.0, 0.0, 10.158]], "fractional_positions": {"Ga": "0.9898 0.9947 0.9873; 0.7823 0.5000 0.7391; 0.4719 0.4910 0.5040; 0.4959 0.2866 0.2766", "Zr": "0.9865 0.9892 0.5060; 0.0136 0.7610 0.7579; 0.0233 0.7633 0.2479; 0.9809 0.4918 0.9990; 0.9914 0.4969 0.4979; 0.0098 0.2527 0.7498; 0.0104 0.2495 0.2482; 0.7601 0.9888 0.7526; 0.7762 0.9777 0.2524; 0.7325 0.7370 0.9773; 0.7342 0.7485 0.5013; 0.7643 0.4912 0.2558; 0.7298 0.2745 0.9985; 0.7391 0.2694 0.5184; 0.4936 0.9888 0.9828; 0.4895 0.9988 0.5004; 0.5077 0.7360 0.7342; 0.5279 0.7696 0.2418; 0.4761 0.4852 0.0147; 0.5154 0.2630 0.7531; 0.2648 0.9932 0.7522; 0.2770 0.9983 0.2466; 0.2406 0.7565 0.0001; 0.2376 0.7627 0.5044; 0.2634 0.4911 0.7525; 0.2486 0.4875 0.2485; 0.2283 0.2481 0.0010; 0.2375 0.2576 0.4989", "O": "0.8575 0.8575 0.8750; 0.8857 0.8558 0.6265; 0.8687 0.8478 0.3745; 0.9134 0.8885 0.1253; 0.9241 0.5992 0.8296; 0.8215 0.5884 0.5723; 0.9351 0.5922 0.3214; 0.8170 0.5915 0.0801; 0.8485 0.3668 0.8703; 0.9002 0.3602 0.6210; 0.8570 0.3554 0.3750; 0.8831 0.3546 0.1231; 0.9236 0.0961 0.8412; 0.8247 0.0993 0.5900; 0.9285 0.0907 0.3329; 0.6053 0.8706 0.8635; 0.6363 0.8843 0.6187; 0.6227 0.9020 0.3681; 0.6548 0.8861 0.1145; 0.6773 0.6363 0.8119; 0.5664 0.6419 0.5607; 0.6813 0.6587 0.3219; 0.5691 0.6503 0.0754; 0.5930 0.3741 0.9009; 0.6621 0.3806 0.6632; 0.5976 0.3880 0.4016; 0.6287 0.3829 0.1472; 0.6687 0.1341 0.8574; 0.5797 0.1534 0.5865; 0.3607 0.8581 0.8714; 0.3874 0.8620 0.6215; 0.3741 0.8620 0.3698; 0.4057 0.8617 0.1164; 0.4252 0.5905 0.8380; 0.3282 0.6023 0.5839; 0.3141 0.5895 0.0830; 0.3521 0.3559 0.8819; 0.3977 0.3648 0.6290; 0.3536 0.3850 0.3872; 0.3822 0.3504 0.1421; 0.4289 0.0942 0.8226; 0.3232 0.0961 0.5762; 0.4403 0.1178 0.3322; 0.3242 0.0888 0.0670; 0.1093 0.8946 0.8892; 0.1359 0.8932 0.6327; 0.1182 0.8962 0.3819; 0.1652 0.8725 0.1419; 0.1776 0.6568 0.8269; 0.0725 0.6589 0.5803; 0.1847 0.6536 0.3360; 0.0687 0.6527 0.0770; 0.1032 0.3895 0.8721; 0.1447 0.3921 0.6212; 0.1059 0.3855 0.3713; 0.1300 0.3848 0.1220; 0.1777 0.1561 0.8234; 0.0730 0.1538 0.5756; 0.1854 0.1599 0.3196; 0.0639 0.1406 0.0761", "F": "0.8083 0.1099 0.0936; 0.6923 0.1524 0.3344; 0.5702 0.1458 0.0922; 0.4338 0.5999 0.3135"}}, "notes_on_the_results": {"doubts": ["The polar phase's softest strain has a modulus of 46 GPa in r²SCAN+rVV10, 37 GPa in r²SCAN, 43 GPa in PBEsol, 48 GPa in LDA and 9 GPa in HSE06, so the constants d that involve it are uncertain.", "The methods disagree widely on the polar phase's e33, in C/m²: from -1.76 to -0.89.", "In every method the tetragonal cell has distorted with the cell's own period, and only 61 to 71% of the Hf and Zr that could have eight bonds keep them. That can halve its permittivity."]}, "run_times": ["one phase's search with PET-MAD, and its r²SCAN+rVV10 relaxations in our DFT code, 6 runs (96 atoms): 907 to 4,329 s each on 8 vCPUs (AMD EPYC).", "r²SCAN+rVV10 relaxations and responses to fields and strains, for 3 phases, in our DFT code (96 atoms): 3,637 s on 16 vCPUs (Intel Xeon).", "the phases relaxed again in r²SCAN, in our DFT code, with steps from PET-MAD (96 atoms): 188 s on 8 vCPUs (AMD EPYC).", "r²SCAN relaxations and responses to fields and strains, for 3 phases, in our DFT code (96 atoms): 2,053 s on 16 vCPUs (Intel Xeon).", "the phases relaxed again in PBEsol, in our DFT code, with steps from PET-MAD (96 atoms): 147 s on 8 vCPUs (AMD EPYC).", "PBEsol relaxations and responses to fields and strains, for 3 phases, in our DFT code (96 atoms): 891 s on 16 vCPUs (AMD EPYC).", "the phases relaxed again in LDA, in our DFT code, with steps from PET-MAD (96 atoms): 171 s on 8 vCPUs (AMD EPYC).", "LDA relaxations and responses to fields and strains, for 3 phases, in our DFT code (96 atoms): 1,184 s on 16 vCPUs (Intel Xeon).", "HSE06 relaxations and responses to fields and strains, for 3 phases, in our DFT code (96 atoms): 367 s on one H100."]}